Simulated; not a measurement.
{"formula": "ZnIn2Te4", "space_group": "I-4", "property": "the band gap in LAK, TASK, mTASK or HLE17, semilocal stand-ins for a hybrid", "method": {"name": "a meta-GGA made for gaps, starting from the crystal as relaxed in r²SCAN+rVV10", "program": "VASP 6.6.1", "settings": {"functional": "HLE17"}, "run_in": "HLE17", "in_general": "Each meta-GGA is self-consistent on the ground state's structure and magnetic order, without spin–orbit coupling. Against measured gaps, our mean signed errors for s–p semiconductors and for insulators over 4.5 eV were: TASK +0.1 and −0.5 eV, mTASK +0.4 and +0.5, LAK −0.2 and −2.4, HLE17 −0.3 and −1.7, and r²SCAN −0.6 and −2.5. All were low for oxides with empty d shells, and TASK averaged −0.7 in oxides and fluorides. VASP gives the levels, and our own scripts find the band edges. Any check in GPAW calls Libxc through a wrapper of our own for LAK and HLE17, and makes some of its PAW files afresh.", "caveats": ["HLE17's authors scaled its exchange and correlation empirically, partly to match semiconductors' measured band gaps, and this crystal may have been among those used."]}, "values": {"band_gap_in_HLE17_in_eV": 1.36, "excess_of_the_least_direct_gap_over_the_band_gap_in_HLE17_in_eV": 0}, "structure": {"cell": {"a": 6.157, "c": 12.335}, "sites": [["Zn", "2a", 0, 0, 0], ["In", "2b", 0, 0, 0.5], ["In", "2c", 0, 0.5, 0.25], ["Te", "8g", 0.2134, 0.2648, 0.8676]], "relaxed_in": "r²SCAN+rVV10", "starting_structure": "a calculated one from the Materials Project"}, "notes_on_the_results": {"notes": ["Band gap in HLE17, by VASP, on the structure that r²SCAN+rVV10 gave: 1.36 eV, direct, at Γ.", "Band gap in r²SCAN+rVV10 itself, by our DFT code in the ground state: 1.37 eV, direct, at Γ."]}, "run_times": {"this_calculation": ["VASP, HLE17 ground state and band-edge search (7 atoms, 36 k-points): 3.3 min on 16 vCPUs (Intel Xeon)."]}}